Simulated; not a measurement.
{"material": "amorphous SiO₂/largely crystalline HfO₂ with an oxide layer of 75% Mo and 25% Pb", "family": "dipole layers between amorphous silica and largely crystalline hafnia", "design": {"dopant": "Mo", "codopant": "Pb", "share": 25}, "added_cations_1e14_per_cm2": {"Mo": 5.44, "Pb": 1.81}, "method": "Learned potentials made this structure. NEP89 quenched the two films, and PET-MAD relaxed them, and then, with every mass set to 25 u, melted the middle of the stack at 5000 K, held it at 3200 K for 4.5 ps, cooled it to 1400 K in 9 ps and then to 100 K, and relaxed it. r²SCAN at 500 eV (PAW, Γ point, dipole correction) then relaxed it for up to 12 steps, towards 0.12 eV/Å. Atoms tagged 0 stayed where the potentials put them, and those tagged 2 moved as one body. The undoped stacks' and crystalline oxides' values were calculated beforehand in the DFT code, with the same PAW files. A threshold shift is the vacuum step of a blank, which is the same stack with a layer of HfO₂, less this stack's.", "check_against_measurements": "This method missed its check: for six elements, differences between mean shifts were 0.32 V off, where 0.25 was allowed and predicting no change gives 0.44. That supports a large change's direction, and not its size. The other quantities are unchecked. No measured shift was compared for Mo. No measured shift was compared for Pb.", "limits": "There is no silicon channel, gate metal or fixed charge, and the layer was put at the interface by hand. The potentials have no explicit long-range electrostatics. PET-MAD's energies favour large dipoles more than r²SCAN's do, so it probably exaggerates differences between layers. The slab's free faces can set its gap. The melt's height is fixed by an assumed volume for each oxide, which the added thickness mostly repeats.", "note": "This is one small glass. Its step scatters from glass to glass by 0.6 to 1.2 V, depending on the layer, so only the mean of many is a prediction. A state's shares are as the DFT code divides it among the atoms, and another division would give other shares.", "zero_of_the_shifts": "The blank only adds HfO₂ to HfO₂, which should shift nothing, yet its vacuum step lies 0.26 ± 0.05 V from that of the stack with no layer, for an unknown cause. So the zero of these shifts is unsure by about that much, and those from the blank were mostly more negative than the measured ones.", "threshold_shift_of_all_cells_V": {"mean": -0.467, "standard_error": 0.072, "cells": 124, "mean_from_the_stack_with_no_layer": -0.209}, "r2SCAN": {"vacuum_step_hafnia_less_silica_eV": -0.997, "slab_gap_eV": 1.911, "highest_filled_state_shares": {"Si": 0.0, "O": 0.94, "Hf": 0.05, "Mo": 0.0, "Pb": 0.0}, "lowest_empty_state_shares": {"Si": 0.0, "O": 0.36, "Hf": 0.04, "Mo": 0.6, "Pb": 0.0}, "threshold_shift_V": -0.482, "largest_force_left_eV_per_angstrom": 0.065, "dopants": {"Mo": {"effective_coordination_number": 4.15, "oxygen_bond_angstrom": 1.803, "share_of_its_oxygens_on_Si": 0.15, "share_of_its_oxygens_on_Hf": 0.5}, "Pb": {"effective_coordination_number": 4.13, "oxygen_bond_angstrom": 2.41, "share_of_its_oxygens_on_Si": 0.0, "share_of_its_oxygens_on_Hf": 0.5}}, "Si_O_Si_bridges": 46, "oxygens_on_one_Si": 4, "O_O_bonds": 0}, "structure_from_the_learned_potentials": {"cell_angstrom": [10.5, 10.5, 31.0], "elements": "Si O Si O O O O O O Si O O Si O O O Si O O O Si O O O Si O O O O O Si O Si Si Si Si Si Si O O O O O Si Si O O O Si O O Si O Si Si O O Si O Si O O O O Si O O O O O Si O O Hf O O O O O O O O Hf Hf O Hf O O Hf O O O O O O O O O Hf Hf Hf Hf Hf Hf Hf O Hf O O O O O Hf Hf Hf Hf O O O Hf O O O Hf O O O Hf O O O O O Hf Hf O O O O Hf O Hf O O O O Mo O O Mo O Mo O O O O O O O O Pb O Mo Mo O O O O O Pb Mo O", "tags": "0010100110000100011111110000010100001110001101101101011001100100011011102112212211121121212121122212121112211112112122112222112222121221121212211111111111111111111111111111", "positions_angstrom": [[4.132, 8.754, 6.163], [2.688, 8.373, 5.461], [10.493, 7.553, 13.426], [7.721, 10.191, 6.524], [9.052, 7.639, 12.684], [3.812, 10.216, 6.771], [1.936, 1.716, 6.281], [3.705, 3.166, 10.278], [4.86, 9.132, 12.061], [5.612, 3.394, 6.875], [0.353, 2.418, 8.371], [10.269, 0.332, 6.877], [8.254, 7.881, 8.698], [9.523, 2.756, 10.552], [8.756, 3.938, 8.133], [3.432, 5.638, 8.581], [9.342, 2.672, 8.965], [1.504, 1.7, 10.779], [2.908, 8.03, 13.226], [6.196, 2.483, 10.861], [3.913, 7.794, 11.973], [5.567, 5.001, 10.514], [0.89, 6.52, 12.544], [1.29, 6.154, 9.946], [0.407, 1.832, 6.833], [3.043, 1.366, 8.551], [9.001, 9.326, 8.681], [4.945, 4.82, 6.452], [0.233, 7.231, 5.782], [9.479, 5.594, 11.04], [9.237, 6.753, 6.221], [3.314, 7.672, 10.429], [8.638, 3.799, 6.506], [2.546, 6.866, 9.206], [3.883, 5.871, 7.026], [1.753, 7.31, 6.308], [0.583, 5.595, 11.269], [6.148, 2.462, 12.48], [3.864, 0.608, 10.807], [9.83, 2.774, 6.006], [2.514, 5.866, 6.131], [5.71, 3.415, 8.479], [0.53, 1.232, 15.296], [2.135, 9.318, 13.825], [7.04, 8.724, 6.305], [5.571, 3.929, 12.939], [0.598, 9.063, 13.363], [8.46, 1.379, 8.487], [5.264, 3.512, 9.994], [10.418, 2.077, 12.899], [4.424, 7.41, 7.051], [8.396, 6.68, 11.553], [5.634, 8.903, 5.501], [5.738, 5.328, 12.09], [0.381, 2.643, 11.462], [9.16, 6.843, 7.844], [8.917, 5.226, 5.793], [2.966, 1.733, 10.1], [7.915, 7.466, 10.215], [3.354, 1.25, 6.982], [6.888, 8.104, 7.827], [1.054, 4.096, 11.6], [7.098, 3.296, 6.21], [4.581, 2.198, 6.471], [8.854, 0.055, 7.637], [2.903, 0.101, 13.195], [5.268, 1.193, 12.974], [1.863, 7.658, 7.928], [7.203, 5.928, 12.312], [4.646, 6.44, 12.433], [4.252, 0.129, 12.282], [8.114, 7.74, 5.558], [9.142, 1.599, 25.485], [4.296, 10.298, 21.468], [0.094, 5.103, 21.676], [6.333, 1.596, 25.535], [9.143, 5.101, 25.482], [8.051, 8.629, 21.902], [1.403, 3.348, 23.723], [3.898, 8.597, 25.486], [3.256, 0.826, 16.645], [0.014, 1.569, 21.573], [3.802, 7.44, 18.163], [10.437, 10.346, 25.111], [7.642, 2.258, 13.074], [4.14, 3.38, 21.365], [3.893, 1.604, 25.481], [2.762, 5.078, 21.855], [7.77, 1.598, 24.012], [2.771, 1.6, 21.807], [3.934, 6.847, 23.526], [1.246, 4.567, 15.324], [9.149, 8.599, 25.485], [3.01, 6.486, 19.745], [5.389, 7.207, 19.604], [3.89, 5.101, 25.486], [6.332, 5.097, 25.536], [3.928, 3.354, 23.526], [1.519, 1.665, 20.116], [5.187, 6.848, 25.112], [6.961, 8.553, 20.155], [2.522, 5.099, 24.01], [6.869, 5.104, 20.157], [9.51, 6.871, 21.49], [4.129, 6.971, 21.396], [6.653, 3.348, 23.722], [10.44, 6.848, 25.107], [0.027, 6.994, 14.958], [5.686, 3.203, 19.8], [5.327, 1.64, 21.638], [6.023, 10.466, 19.972], [9.179, 3.347, 23.528], [9.522, 3.384, 21.435], [0.325, 8.573, 18.874], [7.77, 5.098, 24.011], [9.723, 10.108, 21.438], [9.182, 10.346, 23.528], [1.083, 5.098, 25.533], [8.041, 5.108, 21.913], [1.494, 5.104, 20.134], [1.083, 1.597, 25.539], [6.339, 8.599, 25.537], [6.656, 10.347, 23.72], [5.182, 3.348, 25.109], [2.981, 8.673, 21.803], [4.85, 9.184, 17.537], [6.658, 6.849, 23.725], [5.19, 10.346, 25.11], [1.406, 10.348, 23.723], [3.933, 10.345, 23.529], [8.045, 6.771, 20.02], [9.183, 6.849, 23.525], [0.374, 3.367, 19.869], [2.525, 8.599, 24.012], [2.519, 1.598, 24.012], [0.79, 10.245, 19.99], [0.36, 6.843, 19.892], [1.409, 6.85, 23.717], [8.064, 3.463, 20.054], [10.433, 3.347, 25.112], [7.937, 1.547, 21.734], [7.775, 8.598, 24.013], [1.09, 8.596, 25.535], [6.987, 5.407, 18.062], [7.909, 1.245, 18.97], [1.291, 5.321, 17.841], [1.236, 0.303, 16.542], [7.502, 6.862, 15.671], [2.094, 9.465, 15.435], [6.84, 1.792, 20.252], [1.293, 1.425, 17.953], [0.271, 5.635, 16.298], [9.734, 7.212, 17.518], [8.697, 10.456, 14.318], [3.487, 0.477, 19.549], [5.457, 8.618, 21.629], [5.678, 1.399, 17.602], [8.932, 9.33, 19.672], [9.25, 4.875, 16.491], [0.123, 8.491, 21.919], [3.122, 4.106, 16.882], [10.326, 9.835, 17.148], [7.913, 6.755, 17.298], [9.031, 1.612, 14.115], [2.886, 3.41, 19.786], [8.672, 2.273, 15.654], [7.233, 8.304, 17.947], [2.145, 8.61, 18.068], [5.286, 5.158, 21.413], [7.986, 10.497, 17.025], [4.366, 0.342, 17.925], [3.895, 6.107, 16.832]]}, "structure_after_r2SCAN": {"cell_angstrom": [10.5, 10.5, 31.0], "elements": "Si O Si O O O O O O Si O O Si O O O Si O O O Si O O O Si O O O O O Si O Si Si Si Si Si Si O O O O O Si Si O O O Si O O Si O Si Si O O Si O Si O O O O Si O O O O O Si O O Hf O O O O O O O O Hf Hf O Hf O O Hf O O O O O O O O O Hf Hf Hf Hf Hf Hf Hf O Hf O O O O O Hf Hf Hf Hf O O O Hf O O O Hf O O O Hf O O O O O Hf Hf O O O O Hf O Hf O O O O Mo O O Mo O Mo O O O O O O O O Pb O Mo Mo O O O O O Pb Mo O", "tags": "0010100110000100011111110000010100001110001101101101011001100100011011102112212211121121212121122212121112211112112122112222112222121221121212211111111111111111111111111111", "positions_angstrom": [[4.132, 8.754, 6.163], [2.688, 8.373, 5.461], [10.504, 7.659, 13.358], [7.721, 10.191, 6.524], [9.064, 7.731, 12.618], [3.812, 10.216, 6.771], [1.936, 1.716, 6.281], [3.756, 3.166, 10.295], [4.902, 9.121, 12.042], [5.612, 3.394, 6.875], [0.353, 2.418, 8.371], [10.269, 0.332, 6.877], [8.254, 7.881, 8.698], [9.546, 2.768, 10.546], [8.756, 3.938, 8.133], [3.432, 5.638, 8.581], [9.342, 2.672, 8.965], [1.544, 1.728, 10.772], [2.934, 8.061, 13.216], [6.27, 2.503, 10.844], [3.931, 7.799, 11.964], [5.623, 5.013, 10.511], [0.888, 6.577, 12.526], [1.275, 6.178, 9.934], [0.407, 1.832, 6.833], [3.043, 1.366, 8.551], [9.001, 9.326, 8.681], [4.945, 4.82, 6.452], [0.233, 7.231, 5.782], [9.472, 5.617, 11.061], [9.237, 6.753, 6.221], [3.323, 7.671, 10.423], [8.638, 3.799, 6.506], [2.546, 6.866, 9.206], [3.883, 5.871, 7.026], [1.753, 7.31, 6.308], [0.578, 5.631, 11.266], [6.228, 2.476, 12.464], [3.914, 0.613, 10.795], [9.83, 2.774, 6.006], [2.514, 5.866, 6.131], [5.71, 3.415, 8.479], [0.534, 1.241, 15.175], [2.171, 9.369, 13.79], [7.04, 8.724, 6.305], [5.617, 3.932, 12.917], [0.649, 9.149, 13.256], [8.46, 1.379, 8.487], [5.31, 3.522, 10.002], [10.465, 2.11, 12.873], [4.424, 7.41, 7.051], [8.393, 6.717, 11.552], [5.634, 8.903, 5.501], [5.761, 5.345, 12.09], [0.417, 2.674, 11.438], [9.16, 6.843, 7.844], [8.917, 5.226, 5.793], [3.008, 1.74, 10.1], [7.894, 7.465, 10.204], [3.354, 1.25, 6.982], [6.888, 8.104, 7.827], [1.068, 4.136, 11.584], [7.098, 3.296, 6.21], [4.581, 2.198, 6.471], [8.854, 0.055, 7.637], [2.99, 0.134, 13.191], [5.371, 1.183, 12.939], [1.863, 7.658, 7.928], [7.206, 5.984, 12.34], [4.635, 6.427, 12.422], [4.328, 0.131, 12.263], [8.114, 7.74, 5.558], [8.977, 1.8, 25.359], [4.117, 10.477, 21.339], [-0.067, 5.298, 21.566], [6.168, 1.797, 25.409], [8.978, 5.302, 25.356], [7.879, 8.85, 21.763], [1.238, 3.548, 23.597], [3.733, 8.798, 25.36], [3.15, 0.96, 16.592], [-0.142, 1.769, 21.463], [3.626, 7.636, 18.045], [10.272, 10.547, 24.986], [7.717, 2.323, 13.07], [3.97, 3.577, 21.236], [3.728, 1.805, 25.355], [2.606, 5.261, 21.726], [7.605, 1.799, 23.886], [2.614, 1.818, 21.68], [3.769, 7.048, 23.4], [1.109, 4.67, 15.258], [8.984, 8.8, 25.359], [2.82, 6.71, 19.63], [5.206, 7.409, 19.466], [3.725, 5.302, 25.36], [6.167, 5.298, 25.41], [3.763, 3.555, 23.4], [1.352, 1.847, 19.992], [5.022, 7.049, 24.986], [6.792, 8.748, 20.01], [2.357, 5.3, 23.884], [6.701, 5.283, 20.031], [9.335, 7.061, 21.368], [3.965, 7.169, 21.268], [6.488, 3.549, 23.596], [10.275, 7.049, 24.981], [-0.005, 7.158, 14.907], [5.516, 3.386, 19.67], [5.187, 1.816, 21.515], [5.793, 10.655, 19.791], [9.014, 3.548, 23.402], [9.371, 3.578, 21.319], [0.147, 8.764, 18.772], [7.605, 5.299, 23.885], [9.55, 10.311, 21.324], [9.017, 10.547, 23.402], [0.918, 5.299, 25.407], [7.879, 5.304, 21.782], [1.319, 5.305, 20.021], [0.918, 1.798, 25.413], [6.174, 8.8, 25.411], [6.491, 10.548, 23.594], [5.017, 3.549, 24.984], [2.812, 8.875, 21.67], [4.718, 9.35, 17.456], [6.493, 7.05, 23.599], [5.025, 10.547, 24.984], [1.241, 10.549, 23.597], [3.768, 10.546, 23.403], [7.857, 6.965, 19.908], [9.018, 7.05, 23.399], [0.21, 3.558, 19.748], [2.36, 8.8, 23.886], [2.354, 1.799, 23.886], [0.609, 10.44, 19.884], [0.176, 7.028, 19.776], [1.244, 7.051, 23.592], [7.884, 3.628, 19.961], [10.268, 3.548, 24.986], [7.78, 1.706, 21.616], [7.61, 8.799, 23.887], [0.925, 8.797, 25.409], [6.851, 5.562, 17.941], [7.726, 1.402, 18.875], [1.128, 5.466, 17.762], [1.184, 0.346, 16.487], [7.376, 7.021, 15.546], [2.086, 9.502, 15.394], [6.674, 1.982, 20.154], [1.143, 1.537, 17.842], [0.132, 5.751, 16.201], [9.587, 7.33, 17.415], [8.714, 10.493, 14.24], [3.316, 0.707, 19.441], [5.293, 8.811, 21.496], [5.573, 1.582, 17.442], [8.766, 9.522, 19.533], [9.093, 5.02, 16.331], [-0.053, 8.687, 21.788], [2.977, 4.237, 16.874], [10.198, 9.943, 17.023], [7.769, 6.92, 17.178], [9.104, 1.639, 14.1], [2.732, 3.622, 19.643], [8.728, 2.286, 15.65], [7.09, 8.467, 17.822], [1.98, 8.861, 17.975], [5.117, 5.358, 21.273], [7.842, 10.675, 16.929], [4.294, 0.518, 17.865], [3.711, 6.257, 16.765]]}, "run_times": ["melt and quench of 2 cells with the learned potential PET-MAD, 64 runs (172 atoms): 2,298 to 9,386 s each on 4 vCPUs (AMD EPYC, Intel Xeon).", "r²SCAN relaxation, 128 runs (172 atoms): 112 to 1,208 s each on 16 vCPUs (AMD EPYC, Intel Xeon).", "HSE06 single point, 4 runs (172 atoms): 526 to 946 s each on 16 vCPUs (AMD EPYC, Intel Xeon)."]}